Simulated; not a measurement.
{"formula": "Bi2O2(SO3)", "space_group": "P1", "property": "electric field gradients and quadrupole couplings", "method": {"name": "r²SCAN", "program": "dft", "known_error": "In our tests on 74 crystals, 83 quadrupole couplings of various elements lay typically 10% from the measured ones, and within 25% four times in five, though small ones can be far off."}, "notes": ["The gradients are for atoms at rest. Vzz is the tensor's principal value of largest size. A coupling is the size of eQVzz/h, for the isotope's tabulated quadrupole moment Q (Stone, IAEA, INDC(NDS)-0833, 2021, and for Bi arXiv:2503.19488). A site's number counts its element's sites in the structure's order. The gradients are calculated with harder PAW data than usual, which can change the gradients at elements other than Bi by about a tenth.", "Spin–orbit coupling is left out, which can move the gradients at and beside Bi. In our tests it moved some heavy elements' by next to nothing, and Bi's in Bi₂Se₃ by over half.", "The remaining notes are on the crystal's structure and ground state.", "With spin–orbit coupling a gap in r²SCAN is usually too narrow, so it needn't be nearer the real one than the gap without."], "caution": "Some of these results are doubtful; see the notes after them.", "values": {"sites": {"Bi1": {"Vzz_1e21_V_per_m2": -60.6, "asymmetry": 0.71, "Vzz_axis": "at 40° to its shortest bond (to O)", "isotope": "209Bi", "quadrupole_coupling_size_MHz": 619, "highest_NQR_line_MHz": 98.8}, "Bi2": {"Vzz_1e21_V_per_m2": -31.9, "asymmetry": 0.83, "Vzz_axis": "towards a neighbouring O", "isotope": "209Bi", "quadrupole_coupling_size_MHz": 326, "highest_NQR_line_MHz": 51.2}, "S": {"Vzz_1e21_V_per_m2": -19.1, "asymmetry": 0.16, "isotope": "33S", "quadrupole_coupling_size_MHz": 32.0, "highest_NQR_line_MHz": 16.1}, "O1": {"Vzz_1e21_V_per_m2": 11.7, "asymmetry": 0.16, "isotope": "17O", "quadrupole_coupling_size_MHz": 7.26, "highest_NQR_line_MHz": 2.17}, "O2": {"Vzz_1e21_V_per_m2": -5.61, "asymmetry": 0.75, "isotope": "17O", "quadrupole_coupling_size_MHz": 3.47, "highest_NQR_line_MHz": 0.957}, "O3": {"Vzz_1e21_V_per_m2": 12.5, "asymmetry": 0.35, "isotope": "17O", "quadrupole_coupling_size_MHz": 7.76, "highest_NQR_line_MHz": 2.27}, "O4": {"Vzz_1e21_V_per_m2": 11.4, "asymmetry": 0.12, "isotope": "17O", "quadrupole_coupling_size_MHz": 7.03, "highest_NQR_line_MHz": 2.1}, "O5": {"Vzz_1e21_V_per_m2": -5.17, "asymmetry": 0.64, "isotope": "17O", "quadrupole_coupling_size_MHz": 3.2, "highest_NQR_line_MHz": 0.899}}}, "structure": {"cell": {"a": 4.154, "b": 4.244, "c": 6.966, "alpha": 105.49, "beta": 99.94, "gamma": 91.96}, "sites": [["Bi", "1a", 0, 0, 0], ["Bi", "1a", 0.4468, 0.3031, 0.6461], ["S", "1a", 0.7728, 0.5713, 0.3531], ["O", "1a", 0.1379, 0.5208, 0.3791], ["O", "1a", 0.5254, 0.8237, 0.8094], ["O", "1a", 0.644, 0.3762, 0.128], ["O", "1a", 0.7464, 0.9236, 0.355], ["O", "1a", 1.0029, 0.3303, 0.8113]], "relaxed_in": "r²SCAN", "starting_structure": "a calculated one from the Alexandria database"}, "ground_state": {"method": "r²SCAN", "program": "dft", "energy_above_hull_meV_per_atom": 102, "magnetic_order": "none"}, "notes_on_the_results": {"notes": ["By Löwdin's projections, Bi1's p orbital along the axis of Vzz holds 0.63 electrons, and the two across it 0.50 each on average; Bi2's p orbital along the axis of Vzz holds 0.56 electrons, and the two across it 0.53 each on average. These counts move charge from anions to cations, so they compare only between sites with like neighbours, and to about 0.03 electron. In our tests an imbalance of under 0.2 electron followed the gradient poorly.", "Where the asymmetry is near 1, Vzz's sign and axis say little.", "The remaining notes are on the crystal's structure and ground state.", "Without spin–orbit coupling, a wide gap in r²SCAN of an oxide of Bi is typically within about 10% of the measured edge of absorption."]}, "run_times": {"this_property": ["r²SCAN single point with electric field gradients (8 atoms, 378 k-points, 800 eV cutoff): 14 s on 16 vCPUs (AMD EPYC).", "r²SCAN single point (8 atoms, 378 k-points): 13 s on 16 vCPUs (AMD EPYC).", "Together these used 7.2 vCPU-minutes."]}}